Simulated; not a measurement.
{"formula": "CrV2O6", "space_group": "P4_2/mnm", "property": "Bader charges", "method": {"name": "r²SCAN+U (U = 1 eV on Cr and 1 eV on V), with Bader's analysis of the density", "program": "our DFT code", "known_error": "In our tests on over 100 crystals, our DFT code's and VASP's mean charges of an element differed by 0.01 e in the median, and by about 0.3 e at most, in perchlorates, where our DFT code's match a calculation with all the electrons."}, "notes": ["A Bader charge is not an oxidation state: in a salt it's usually smaller, and in an alloy it also counts how the atoms share the space.", "Our own script averages the atoms' charges, and gives any maximum of the density on a bond between two like atoms of a non-metal or metalloid to those atoms.", "Electrons between the atoms, as in an electride, count as an atom's unless the density has a maximum there.", "The remaining notes are on the crystal's structure and ground state.", "r²SCAN+U can choose the wrong magnetic order, or give one to a crystal that really has none."], "caution": "The crystal's structure or ground state is in some doubt; see the notes after the results.", "structure": {"cell": {"a": 4.527, "c": 8.586}, "sites": [["Cr", "2a", 0, 0, 0], ["V", "4e", 0, 0, 0.3307], ["O", "4f", 0.308, 0.308, 0], ["O", "8j", 0.3015, 0.3015, 0.3263]], "relaxed_in": "r²SCAN+U (U = 1 eV on Cr and 1 eV on V)", "starting_structure": "a guess, made by putting other elements into another crystal's structure, and relaxing or resizing it with learned potentials"}, "values": {"mean_charges_e": {"Cr": 1.95, "V": 2.31, "O": -1.1}, "mean_basin_volumes_Å3": {"Cr": 7.5, "V": 6.4, "O": 11.3}}, "ground_state": {"method": "r²SCAN+U", "program": "our DFT code", "energy_above_hull_meV_per_atom": 43, "magnetic_order": "ferromagnetic"}, "notes_on_the_results": {"notes": ["The remaining notes are on the crystal's structure and ground state.", "Another structure of this formula, one built by analogy with a form of CrTa₂O₆, in space group Pc, lies 13 meV per atom below the crystal.", "The crystal comes out as a metal with its U, which suits insulators: a U favours moments, and an order of charges or orbitals that would open a gap can be missed."]}, "run_times": {"this_property": ["Our DFT code, r²SCAN+U single point with Bader charges (18 atoms, 512 k-points, spin-polarised): 30 s on 16 vCPUs (AMD EPYC)."]}}